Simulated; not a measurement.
{"formula": "CdIn4P4S", "space_group": "R3m", "property": "phonon spectrum", "method": {"name": "harmonic phonons by finite displacements in r²SCAN+rVV10", "program": "The DFT code for the forces and phonopy 4.13 for the dynamical matrices, with our own scripts for the force constants, their interpolation and the sums", "known_error": "In our tests of r²SCAN on insulators without moments, the highest optical frequency at Γ, without any longitudinal shift, was typically 1.3% from the measured one (91 crystals) and the entropy at 298 K 1.2% (62), with nine in ten within about 6 and 4%, but one soft polar mode was 30% too low. Those tests had phonopy's usual interpolation, and not this one, which hasn't been tested against measurement. It's least sure for the softest sound waves, which it can make too stiff or too soft, and so for the displacements, above all in layers, chains or molecules."}, "notes": ["The force constants are from frozen waves at 4 distinct wavevectors, on a superlattice that is at least 8 Å across. One 10.5 Å across wasn't run, since it might have passed our limits on one calculation's memory, time or number of runs.", "The LO–TO splitting is from Born charges and ε∞ found by perturbation theory with r²SCAN.", "The optical frequencies at Γ are without the shift of the longitudinal modes.", "On a superlattice under 10 Å across the displacements may be off by 5% or more, since it has few of the long waves on which they rest.", "The sums over the modes are given whether or not the crystal survives to each temperature, and leave out anharmonicity and thermal expansion.", "An instability between the calculated wavevectors could be missed, as could a weak one to a uniform strain.", "The Debye temperature is that of a Debye spectrum with the same mean frequency, and can lie far from the usual one, which rests on the sound waves.", "Wavevectors q are in the reciprocal axes of the conventional cell."], "caution": "The crystal's structure or ground state is in some doubt; see the notes after the results.", "values": {"has_imaginary_modes": false, "highest_frequency_cm-1": 346, "optical_frequencies_at_gamma_cm-1": [36, 36, 37, 37, 47, 47, 52, 52, 92, 95, 149, 154, 213, 213, 287, 305, 305, 309, 309, 312, 312, 315, 315, 327, 330, 332, 335], "highest_longitudinal_frequency_at_gamma_cm-1": 345, "frequencies_at_zone_boundary_cm-1": {"q = (0, 0, 3/2)": [20, 20, 22, 22, 42, 42, 47, 47, 49, 50, 52, 52, 127, 131, 159, 213, 213, 305, 305, 309, 309, 312, 312, 315, 315, 327, 329, 332, 333, 336], "q = (1/2, 0, 1/2)": [47, 50, 57, 62, 65, 67, 68, 72, 80, 82, 131, 155, 163, 169, 174, 231, 262, 296, 305, 308, 312, 314, 315, 318, 322, 326, 333, 337, 340, 343], "q = (0, 1/2, 1)": [48, 56, 61, 61, 62, 66, 66, 67, 81, 83, 132, 159, 161, 162, 177, 231, 262, 297, 304, 308, 312, 314, 315, 318, 322, 326, 332, 338, 340, 343]}, "dispersion_cm-1": {"(ζ, 0, 0)": {"ζ = 0": [0, 0, 0, 36, 36, 37, 37, 47, 47, 52, 52, 92, 95, 149, 154, 213, 221, 287, 305, 308, 309, 312, 312, 314, 315, 327, 330, 332, 335, 345], "ζ = 3/4*": [38, 45, 46, 53, 54, 60, 61, 64, 85, 94, 101, 119, 135, 141, 156, 223, 245, 292, 303, 310, 311, 313, 313, 317, 318, 320, 333, 333, 339, 345], "ζ = 3/2": [48, 56, 61, 61, 62, 66, 66, 67, 81, 83, 132, 159, 161, 162, 177, 231, 262, 297, 304, 308, 312, 314, 315, 318, 322, 326, 332, 338, 340, 343]}, "(ζ, ζ, 0)": {"ζ = 0": [0, 0, 0, 36, 36, 37, 37, 47, 47, 52, 52, 92, 95, 149, 154, 213, 221, 287, 305, 308, 309, 312, 312, 314, 315, 327, 330, 332, 335, 345], "ζ = 1/3*": [57, 59, 62, 66, 67, 86, 105, 106, 108, 109, 128, 152, 155, 155, 156, 248, 251, 298, 305, 306, 307, 313, 320, 322, 323, 325, 332, 337, 337, 340], "ζ = 1/2": [48, 56, 61, 61, 62, 66, 66, 67, 81, 83, 132, 159, 161, 162, 177, 231, 262, 297, 304, 308, 312, 314, 315, 318, 322, 326, 332, 338, 340, 343]}, "(0, 0, ζ)": {"ζ = 0": [0, 0, 0, 36, 36, 37, 37, 47, 47, 52, 52, 93, 95, 149, 154, 213, 213, 305, 305, 309, 309, 312, 312, 315, 315, 327, 330, 332, 334, 336], "ζ = 3/4*": [11, 11, 25, 30, 30, 40, 40, 47, 47, 52, 52, 73, 113, 142, 158, 213, 213, 305, 305, 309, 309, 312, 312, 315, 315, 327, 329, 332, 334, 336], "ζ = 3/2": [20, 20, 22, 22, 42, 42, 47, 47, 49, 50, 52, 52, 127, 131, 159, 213, 213, 305, 305, 309, 309, 312, 312, 315, 315, 327, 329, 332, 333, 336]}}, "density_of_states": {"bin_width_cm-1": 20, "percent_of_modes": [0, 2, 11, 13, 7, 2, 4, 8, 3, 0, 1, 3, 3, 0, 3, 21, 16, 3]}, "mean_frequency_cm-1": 200, "mean_frequency_by_element_cm-1": {"Cd": 97, "In": 123, "P": 292, "S": 241}, "debye_temperature_of_the_mean_frequency_K": 384, "widest_gap_cm-1": 36, "branch_groups": [{"branches": 15, "range_cm-1": [0, 177], "kinetic_energy_percent": {"In": 70, "Cd": 18}}, {"branches": 2, "range_cm-1": [213, 262], "kinetic_energy_percent": {"S": 88}}, {"branches": 13, "range_cm-1": [287, 346], "kinetic_energy_percent": {"P": 81, "In": 11}}], "zero_point_energy_meV_per_atom": 37.2, "vibrational_free_energy_meV_per_atom": {"50 K": 36, "100 K": 32, "200 K": 13, "298 K": -17, "600 K": -148, "1000 K": -380}, "vibrational_entropy_J_per_K_mol_atoms": {"50 K": 5.0, "100 K": 12.2, "200 K": 24.2, "298 K": 32.8, "600 K": 49.3, "1000 K": 61.9}, "isochoric_heat_capacity_J_per_K_mol_atoms": {"50 K": 7.6, "100 K": 13.7, "200 K": 20.3, "298 K": 22.6, "600 K": 24.3, "1000 K": 24.7}, "isochoric_specific_heat_at_298_K_J_per_g_K": 0.311, "mean_on_site_force_constant_N_per_m": {"Cd": 89, "In": 149, "P": 168, "S": 119}, "rms_displacement_along_one_axis_at_298_K_Å": {"Cd": 0.127, "In": 0.107, "P": 0.102, "S": 0.111}, "rms_displacement_along_one_axis_at_0_K_Å": {"Cd": 0.046, "In": 0.041, "P": 0.05, "S": 0.053}, "rms_displacement_by_axis_at_298_K_Å": {"Cd": {"c": 0.115, "perpendicular to c": 0.133}, "In": {"c": 0.109, "perpendicular to c": 0.106}, "P": {"c": 0.103, "perpendicular to c": 0.101}, "S": {"c": 0.103, "perpendicular to c": 0.115}}}, "structure": {"cell": {"a": 4.156, "c": 50.997}, "sites": [["Cd", "3a", 0, 0, 0], ["In", "3a", 0, 0, 0.1988], ["In", "3a", 0, 0, 0.3988], ["In", "3a", 0, 0, 0.5985], ["In", "3a", 0, 0, 0.7988], ["P", "3a", 0, 0, 0.0491], ["P", "3a", 0, 0, 0.2492], ["P", "3a", 0, 0, 0.4491], ["P", "3a", 0, 0, 0.8491], ["S", "3a", 0, 0, 0.6475]], "relaxed_in": "r²SCAN+rVV10", "starting_structure": "a calculated one, made by putting other elements into a structure from the Materials Project or the Crystallography Open Database and relaxing it with the learned potential PET-OMat"}, "ground_state": {"method": "r²SCAN+rVV10", "program": "dft", "energy_above_hull_meV_per_atom": 8, "magnetic_order": "none"}, "notes_on_the_results": {"notes": ["For the interpolation, each force constant, apart from the dipoles' part, which is summed by Ewald's method, is shared among its pair's periodic images, with weights that fall as the seventh power of their distance, and the shares are then adjusted to meet Born and Huang's conditions of rotational invariance and zero stress. That leaves the modes at the superlattice's own wavevectors as they were calculated.", "The zone's boundary is listed only where a wave doubles the cell. The softest mode there has 79% of its kinetic energy on In and 21% on P, and moves the atoms mostly perpendicular to c.", "The dispersion's lines are in the reciprocal axes of the conventional cell, and run from Γ up to the wave that doubles the primitive cell. A point with * is interpolated, which is least sure for the lowest branches, and can make a real mode imaginary, or an imaginary one real. At ζ = 0 the longitudinal modes have their shift for that direction. On a superlattice under 10 Å across, a low mode with * can be off by half or more, as one was in our test of HfVGe.", "The remaining notes are on the crystal's structure and ground state.", "At its size, the gap in r²SCAN+rVV10 is typically 20 to 40% too narrow, by our tests, and can be under half the real one."]}, "run_times": {"this_property": ["r²SCAN+rVV10 single point (10 atoms, 200 k-points): 25 s on 4 vCPUs (AMD EPYC).", "r²SCAN+rVV10 single point, 70 runs: from 13 s (10 atoms, 200 k-points) to 62 s (20 atoms, 100 k-points) on 16 vCPUs, summing to 33 min.", "r²SCAN DFPT permittivity and Born charges with their ground state (10 atoms, 121 k-points, 400-point k-mesh for the density and further k-points of its own for the field's response): 3.0 min on 16 vCPUs (AMD EPYC).", "phonopy, phonon spectrum and thermal properties from given force constants (10 atoms): 2 s on 4 vCPUs (AMD EPYC).", "phonopy, phonon spectrum and thermal properties from given force constants (10 atoms): 14 s on 1 vCPU (Intel Xeon).", "phonopy, phonon density of states from given force constants (10 atoms): 5 s on 1 vCPU (Intel Xeon).", "phonopy, phonon dispersion from given force constants (10 atoms): 1 s on 1 vCPU (Intel Xeon).", "Together these used 9.5 vCPU-hours."]}}